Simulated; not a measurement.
{"formula": "C7H7ClCoN2O4", "space_group": "C2/c", "property": "infrared spectrum", "method": {"name": "r²SCAN+rVV10, from the harmonic vibrations at Γ and the Born charges, with those charges from Berry phases, and with the electronic permittivity in HSE06", "program": "dft", "known_error": "In our tests of r²SCAN on 200 measured infrared and Raman lines of 41 crystals, half of the frequencies were within 1.6% and nine in ten within 7%, soft ones worst, but no intensity was compared with a measurement; none of those tests was on a magnet."}, "notes": ["In our tests HSE06's electronic permittivity was 5% below the measured one in MnO, and 7 to 25% below PBEsol+U's in four oxides.", "By symmetry, the optical modes are 30Ag + 33Bg, seen in Raman spectra alone; and 32Au + 34Bu, seen in infrared spectra alone.", "Only a few kinds of bond are examined in naming a mode's motion, so it may also stretch others.", "The lines are at their harmonic, transverse frequencies. Stability away from Γ wasn't calculated. Intensities are areas, averaged over directions and for a mole of the formula as it's written. A relative one has the largest as 100, and is null where symmetry forbids the line. Brackets give the direction of the field that is absorbed. Only the main shares of the kinetic energy are given.", "Harmonic stretches of bonds to H lie several per cent above the real ones.", "The remaining notes are on the crystal's structure and ground state.", "Without a U, the gap in r²SCAN+rVV10 of a compound with moments on an open d shell can be several times too narrow.", "r²SCAN+rVV10 can choose the wrong magnetic order, or give one to a crystal that really has none."], "caution": "The crystal's structure or ground state is in some doubt; see the notes after the results.", "values": {"infrared_active_lines": 66, "strongest_line_cm-1": 1629, "its_intensity_km_per_mol": 2658, "total_intensity_km_per_mol": 6285, "highest_polar_longitudinal_frequency_cm-1": 3273, "lines": [{"frequency_cm-1": 56, "symmetry": "Bg", "relative_intensity": null, "raman_active": true, "kinetic_energy": "O 36%, C 31%, Cl 26%"}, {"frequency_cm-1": 69, "symmetry": "Bu (⊥ b)", "relative_intensity": 0, "raman_active": false, "kinetic_energy": "Co 68%, C 17%"}, {"frequency_cm-1": 82, "symmetry": "Bg", "relative_intensity": null, "raman_active": true, "kinetic_energy": "C 36%, Cl 26%, O 18%", "motion": "shifts C₇H₇O₄N₂ groups"}, {"frequency_cm-1": 88, "symmetry": "Bu (⊥ b)", "relative_intensity": 0, "raman_active": false, "kinetic_energy": "C 46%, Cl 21%"}, {"frequency_cm-1": 89, "symmetry": "Ag", "relative_intensity": null, "raman_active": true, "kinetic_energy": "O 57%, C 27%"}, {"frequency_cm-1": 98, "symmetry": "Bg", "relative_intensity": null, "raman_active": true, "kinetic_energy": "Cl 51%, C 32%"}, {"frequency_cm-1": 98, "symmetry": "Bu (⊥ b)", "relative_intensity": 4, "raman_active": false, "kinetic_energy": "Cl 49%, O 29%"}, {"frequency_cm-1": 108, "symmetry": "Bu (⊥ b)", "relative_intensity": 0, "raman_active": false, "kinetic_energy": "Cl 55%, C 21%"}, {"frequency_cm-1": 115, "symmetry": "Au (∥ b)", "relative_intensity": 0, "raman_active": false, "kinetic_energy": "Co 29%, C 26%"}, {"frequency_cm-1": 124, "symmetry": "Bg", "relative_intensity": null, "raman_active": true, "kinetic_energy": "C 45%, N 22%"}, {"frequency_cm-1": 125, "symmetry": "Ag", "relative_intensity": null, "raman_active": true, "kinetic_energy": "Cl 76%"}, {"frequency_cm-1": 134, "symmetry": "Bu (⊥ b)", "relative_intensity": 2, "raman_active": false, "kinetic_energy": "O 37%, C 25%, N 17%", "motion": "bends C₇H₇O₄N₂ groups"}, {"frequency_cm-1": 136, "symmetry": "Au (∥ b)", "relative_intensity": 0, "raman_active": false, "kinetic_energy": "Co 29%, O 28%, Cl 21%"}, {"frequency_cm-1": 138, "symmetry": "Bu (⊥ b)", "relative_intensity": 0, "raman_active": false, "kinetic_energy": "C 66%, H 18%", "motion": "bends C₇H₇O₄N₂ groups"}, {"frequency_cm-1": 138, "symmetry": "Bg", "relative_intensity": null, "raman_active": true, "kinetic_energy": "C 59%, H 18%", "motion": "turns C₇H₇O₄N₂ groups"}, {"frequency_cm-1": 141, "symmetry": "Bg", "relative_intensity": null, "raman_active": true, "kinetic_energy": "O 32%, Cl 32%, C 24%"}, {"frequency_cm-1": 151, "symmetry": "Ag", "relative_intensity": null, "raman_active": true, "kinetic_energy": "O 42%, C 29%, N 16%", "motion": "bends C₇H₇O₄N₂ groups"}, {"frequency_cm-1": 156, "symmetry": "Bg", "relative_intensity": null, "raman_active": true, "kinetic_energy": "C 34%, Cl 30%, O 25%"}, {"frequency_cm-1": 159, "symmetry": "Au (∥ b)", "relative_intensity": 0, "raman_active": false, "kinetic_energy": "Co 44%, O 40%"}, {"frequency_cm-1": 164, "symmetry": "Ag", "relative_intensity": null, "raman_active": true, "kinetic_energy": "O 64%, C 23%", "motion": "bends C₇H₇O₄N₂ groups"}, {"frequency_cm-1": 167, "symmetry": "Au (∥ b)", "relative_intensity": 1, "raman_active": false, "kinetic_energy": "Cl 43%, Co 21%, O 17%"}, {"frequency_cm-1": 173, "symmetry": "Bg", "relative_intensity": null, "raman_active": true, "kinetic_energy": "O 65%", "motion": "bends C₇H₇O₄N₂ groups"}, {"frequency_cm-1": 177, "symmetry": "Bu (⊥ b)", "relative_intensity": 1, "raman_active": false, "kinetic_energy": "O 41%, Co 22%, C 18%"}, {"frequency_cm-1": 188, "symmetry": "Au (∥ b)", "relative_intensity": 0, "raman_active": false, "kinetic_energy": "Co 55%, O 36%"}, {"frequency_cm-1": 198, "symmetry": "Bu (⊥ b)", "relative_intensity": 0, "raman_active": false, "kinetic_energy": "O 48%, Cl 24%"}, {"frequency_cm-1": 199, "symmetry": "Ag", "relative_intensity": null, "raman_active": true, "kinetic_energy": "O 73%, C 20%"}, {"frequency_cm-1": 202, "symmetry": "Au (∥ b)", "relative_intensity": 0, "raman_active": false, "kinetic_energy": "O 62%, Co 18%", "motion": "bends C₇H₇O₄N₂ groups"}, {"frequency_cm-1": 206, "symmetry": "Bg", "relative_intensity": null, "raman_active": true, "kinetic_energy": "O 81%, C 15%", "motion": "bends C₇H₇O₄N₂ groups"}, {"frequency_cm-1": 210, "symmetry": "Au (∥ b)", "relative_intensity": 1, "raman_active": false, "kinetic_energy": "O 54%, Co 19%, C 19%"}, {"frequency_cm-1": 226, "symmetry": "Bu (⊥ b)", "relative_intensity": 3, "raman_active": false, "kinetic_energy": "Co 58%, O 33%"}, {"frequency_cm-1": 245, "symmetry": "Ag", "relative_intensity": null, "raman_active": true, "kinetic_energy": "O 38%, C 36%, N 15%", "motion": "turns C₇H₇O₄N₂ groups"}, {"frequency_cm-1": 282, "symmetry": "Bu (⊥ b)", "relative_intensity": 3, "raman_active": false, "kinetic_energy": "Co 47%, O 22%, C 21%"}, {"frequency_cm-1": 290, "symmetry": "Au (∥ b)", "relative_intensity": 2, "raman_active": false, "kinetic_energy": "Co 43%, O 20%, C 19%"}, {"frequency_cm-1": 319, "symmetry": "Ag", "relative_intensity": null, "raman_active": true, "kinetic_energy": "C 46%, H 33%", "motion": "bends C₇H₇O₄N₂ groups"}, {"frequency_cm-1": 320, "symmetry": "Au (∥ b)", "relative_intensity": 0, "raman_active": false, "kinetic_energy": "C 47%, H 33%, N 18%", "motion": "bends C₇H₇O₄N₂ groups"}, {"frequency_cm-1": 331, "symmetry": "Bg", "relative_intensity": null, "raman_active": true, "kinetic_energy": "O 41%, C 36%", "motion": "bends C₇H₇O₄N₂ groups"}, {"frequency_cm-1": 345, "symmetry": "Bu (⊥ b)", "relative_intensity": 0, "raman_active": false, "kinetic_energy": "C 34%, O 31%", "motion": "bends C₇H₇O₄N₂ groups"}, {"frequency_cm-1": 386, "symmetry": "Ag", "relative_intensity": null, "raman_active": true, "kinetic_energy": "O 42%, C 28%, N 22%", "motion": "bends C₇H₇O₄N₂ groups"}, {"frequency_cm-1": 400, "symmetry": "Au (∥ b)", "relative_intensity": 1, "raman_active": false, "kinetic_energy": "O 37%, C 30%, N 18%", "motion": "bends C₇H₇O₄N₂ groups"}, {"frequency_cm-1": 428, "symmetry": "Bg", "relative_intensity": null, "raman_active": true, "kinetic_energy": "C 38%, H 32%, N 19%", "motion": "bends C₇H₇O₄N₂ groups"}, {"frequency_cm-1": 433, "symmetry": "Bu (⊥ b)", "relative_intensity": 1, "raman_active": false, "kinetic_energy": "C 37%, H 28%, N 18%", "motion": "bends C₇H₇O₄N₂ groups"}, {"frequency_cm-1": 447, "symmetry": "Ag", "relative_intensity": null, "raman_active": true, "kinetic_energy": "O 66%, C 27%", "motion": "bends C₇H₇O₄N₂ groups"}, {"frequency_cm-1": 478, "symmetry": "Au (∥ b)", "relative_intensity": 0, "raman_active": false, "kinetic_energy": "O 64%, C 24%", "motion": "bends C₇H₇O₄N₂ groups"}, {"frequency_cm-1": 513, "symmetry": "Bg", "relative_intensity": null, "raman_active": true, "kinetic_energy": "O 68%, C 26%", "motion": "bends C₇H₇O₄N₂ groups"}, {"frequency_cm-1": 514, "symmetry": "Bu (⊥ b)", "relative_intensity": 2, "raman_active": false, "kinetic_energy": "O 67%, C 23%", "motion": "bends C₇H₇O₄N₂ groups"}, {"frequency_cm-1": 580, "symmetry": "Bg", "relative_intensity": null, "raman_active": true, "kinetic_energy": "C 54%, H 29%, O 16%", "motion": "bends C₇H₇O₄N₂ groups"}, {"frequency_cm-1": 583, "symmetry": "Bu (⊥ b)", "relative_intensity": 0, "raman_active": false, "kinetic_energy": "C 53%, H 30%, O 17%", "motion": "bends C₇H₇O₄N₂ groups"}, {"frequency_cm-1": 589, "symmetry": "Ag", "relative_intensity": null, "raman_active": true, "kinetic_energy": "C 51%, H 32%, O 17%", "motion": "bends C₇H₇O₄N₂ groups"}, {"frequency_cm-1": 593, "symmetry": "Au (∥ b)", "relative_intensity": 0, "raman_active": false, "kinetic_energy": "C 51%, H 32%, O 17%", "motion": "bends C₇H₇O₄N₂ groups"}, {"frequency_cm-1": 635, "symmetry": "Bu (⊥ b)", "relative_intensity": 0, "raman_active": false, "kinetic_energy": "N 39%, C 27%, H 26%", "motion": "bends C₇H₇O₄N₂ groups"}, {"frequency_cm-1": 636, "symmetry": "Bg", "relative_intensity": null, "raman_active": true, "kinetic_energy": "N 38%, C 28%, H 25%", "motion": "bends C₇H₇O₄N₂ groups"}, {"frequency_cm-1": 641, "symmetry": "Ag", "relative_intensity": null, "raman_active": true, "kinetic_energy": "C 52%, N 27%, H 15%", "motion": "bends C₇H₇O₄N₂ groups"}, {"frequency_cm-1": 641, "symmetry": "Au (∥ b)", "relative_intensity": 0, "raman_active": false, "kinetic_energy": "C 50%, N 29%, H 16%", "motion": "bends C₇H₇O₄N₂ groups"}, {"frequency_cm-1": 677, "symmetry": "Ag", "relative_intensity": null, "raman_active": true, "kinetic_energy": "O 46%, C 36%", "motion": "bends C₇H₇O₄N₂ groups"}, {"frequency_cm-1": 680, "symmetry": "Au (∥ b)", "relative_intensity": 2, "raman_active": false, "kinetic_energy": "O 47%, C 36%", "motion": "bends C₇H₇O₄N₂ groups"}, {"frequency_cm-1": 685, "symmetry": "Bg", "relative_intensity": null, "raman_active": true, "kinetic_energy": "O 43%, C 39%", "motion": "bends C₇H₇O₄N₂ groups"}, {"frequency_cm-1": 690, "symmetry": "Bu (⊥ b)", "relative_intensity": 6, "raman_active": false, "kinetic_energy": "O 44%, C 39%", "motion": "bends C₇H₇O₄N₂ groups"}, {"frequency_cm-1": 766, "symmetry": "Bu (⊥ b)", "relative_intensity": 2, "raman_active": false, "kinetic_energy": "H 77%, C 22%", "motion": "bends C₇H₇O₄N₂ groups"}, {"frequency_cm-1": 768, "symmetry": "Bg", "relative_intensity": null, "raman_active": true, "kinetic_energy": "H 75%, C 24%", "motion": "bends C₇H₇O₄N₂ groups"}, {"frequency_cm-1": 789, "symmetry": "Ag", "relative_intensity": null, "raman_active": true, "kinetic_energy": "C 58%, N 19%", "motion": "bends C₇H₇O₄N₂ groups"}, {"frequency_cm-1": 791, "symmetry": "Au (∥ b)", "relative_intensity": 0, "raman_active": false, "kinetic_energy": "C 57%, N 18%", "motion": "bends C₇H₇O₄N₂ groups"}, {"frequency_cm-1": 811, "symmetry": "Bg", "relative_intensity": null, "raman_active": true, "kinetic_energy": "H 61%, C 33%", "motion": "bends C₇H₇O₄N₂ groups"}, {"frequency_cm-1": 813, "symmetry": "Bu (⊥ b)", "relative_intensity": 5, "raman_active": false, "kinetic_energy": "H 57%, C 36%", "motion": "bends C₇H₇O₄N₂ groups"}, {"frequency_cm-1": 839, "symmetry": "Bu (⊥ b)", "relative_intensity": 0, "raman_active": false, "kinetic_energy": "C 53%, H 25%, N 16%", "motion": "bends C₇H₇O₄N₂ groups"}, {"frequency_cm-1": 839, "symmetry": "Bg", "relative_intensity": null, "raman_active": true, "kinetic_energy": "C 55%, H 23%, N 16%", "motion": "bends C₇H₇O₄N₂ groups"}, {"frequency_cm-1": 875, "symmetry": "Au (∥ b)", "relative_intensity": 0, "raman_active": false, "kinetic_energy": "H 76%, C 23%", "motion": "bends C₇H₇O₄N₂ groups"}, {"frequency_cm-1": 876, "symmetry": "Ag", "relative_intensity": null, "raman_active": true, "kinetic_energy": "H 77%, C 22%", "motion": "bends C₇H₇O₄N₂ groups"}, {"frequency_cm-1": 930, "symmetry": "Bg", "relative_intensity": null, "raman_active": true, "kinetic_energy": "C 48%, O 41%", "motion": "stretches C–C"}, {"frequency_cm-1": 934, "symmetry": "Au (∥ b)", "relative_intensity": 0, "raman_active": false, "kinetic_energy": "C 47%, O 44%", "motion": "stretches C–C"}, {"frequency_cm-1": 934, "symmetry": "Ag", "relative_intensity": null, "raman_active": true, "kinetic_energy": "C 47%, O 43%", "motion": "stretches C–C"}, {"frequency_cm-1": 936, "symmetry": "Bu (⊥ b)", "relative_intensity": 1, "raman_active": false, "kinetic_energy": "C 47%, O 42%", "motion": "stretches C–C"}, {"frequency_cm-1": 989, "symmetry": "Bu (⊥ b)", "relative_intensity": 0, "raman_active": false, "kinetic_energy": "C 57%, H 38%", "motion": "bends C₇H₇O₄N₂ groups"}, {"frequency_cm-1": 990, "symmetry": "Bg", "relative_intensity": null, "raman_active": true, "kinetic_energy": "C 57%, H 39%", "motion": "bends C₇H₇O₄N₂ groups"}, {"frequency_cm-1": 997, "symmetry": "Au (∥ b)", "relative_intensity": 0, "raman_active": false, "kinetic_energy": "C 55%, H 40%", "motion": "bends C₇H₇O₄N₂ groups"}, {"frequency_cm-1": 998, "symmetry": "Ag", "relative_intensity": null, "raman_active": true, "kinetic_energy": "C 55%, H 40%", "motion": "bends C₇H₇O₄N₂ groups"}, {"frequency_cm-1": 1063, "symmetry": "Ag", "relative_intensity": null, "raman_active": true, "kinetic_energy": "C 73%, H 21%", "motion": "stretches C–N symmetrically"}, {"frequency_cm-1": 1064, "symmetry": "Au (∥ b)", "relative_intensity": 0, "raman_active": false, "kinetic_energy": "C 72%, H 21%", "motion": "stretches C–N"}, {"frequency_cm-1": 1065, "symmetry": "Bg", "relative_intensity": null, "raman_active": true, "kinetic_energy": "C 67%, H 30%", "motion": "bends C₇H₇O₄N₂ groups"}, {"frequency_cm-1": 1067, "symmetry": "Bu (⊥ b)", "relative_intensity": 0, "raman_active": false, "kinetic_energy": "C 67%, H 31%", "motion": "bends C₇H₇O₄N₂ groups"}, {"frequency_cm-1": 1130, "symmetry": "Ag", "relative_intensity": null, "raman_active": true, "kinetic_energy": "H 76%, C 23%", "motion": "bends C₇H₇O₄N₂ groups"}, {"frequency_cm-1": 1133, "symmetry": "Au (∥ b)", "relative_intensity": 1, "raman_active": false, "kinetic_energy": "H 75%, C 24%", "motion": "bends C₇H₇O₄N₂ groups"}, {"frequency_cm-1": 1199, "symmetry": "Bg", "relative_intensity": null, "raman_active": true, "kinetic_energy": "H 49%, N 35%, C 16%"}, {"frequency_cm-1": 1201, "symmetry": "Bu (⊥ b)", "relative_intensity": 3, "raman_active": false, "kinetic_energy": "H 48%, N 36%, C 16%"}, {"frequency_cm-1": 1230, "symmetry": "Ag", "relative_intensity": null, "raman_active": true, "kinetic_energy": "H 74%, C 16%", "motion": "bends C₇H₇O₄N₂ groups"}, {"frequency_cm-1": 1231, "symmetry": "Bu (⊥ b)", "relative_intensity": 4, "raman_active": false, "kinetic_energy": "H 80%", "motion": "bends C₇H₇O₄N₂ groups"}, {"frequency_cm-1": 1233, "symmetry": "Au (∥ b)", "relative_intensity": 0, "raman_active": false, "kinetic_energy": "H 74%, C 16%", "motion": "bends C₇H₇O₄N₂ groups"}, {"frequency_cm-1": 1236, "symmetry": "Bg", "relative_intensity": null, "raman_active": true, "kinetic_energy": "H 79%", "motion": "bends C₇H₇O₄N₂ groups"}, {"frequency_cm-1": 1306, "symmetry": "Bg", "relative_intensity": null, "raman_active": true, "kinetic_energy": "H 78%, C 16%", "motion": "bends C₇H₇O₄N₂ groups"}, {"frequency_cm-1": 1309, "symmetry": "Bu (⊥ b)", "relative_intensity": 0, "raman_active": false, "kinetic_energy": "H 79%, C 16%", "motion": "bends C₇H₇O₄N₂ groups"}, {"frequency_cm-1": 1322, "symmetry": "Au (∥ b)", "relative_intensity": 0, "raman_active": false, "kinetic_energy": "H 69%, C 21%", "motion": "bends C₇H₇O₄N₂ groups"}, {"frequency_cm-1": 1325, "symmetry": "Ag", "relative_intensity": null, "raman_active": true, "kinetic_energy": "H 69%, C 21%", "motion": "bends C₇H₇O₄N₂ groups"}, {"frequency_cm-1": 1334, "symmetry": "Bu (⊥ b)", "relative_intensity": 6, "raman_active": false, "kinetic_energy": "H 62%, C 31%", "motion": "bends C₇H₇O₄N₂ groups"}, {"frequency_cm-1": 1335, "symmetry": "Bg", "relative_intensity": null, "raman_active": true, "kinetic_energy": "H 61%, C 32%", "motion": "bends C₇H₇O₄N₂ groups"}, {"frequency_cm-1": 1388, "symmetry": "Ag", "relative_intensity": null, "raman_active": true, "kinetic_energy": "N 64%, C 29%", "motion": "stretches C–N antisymmetrically"}, {"frequency_cm-1": 1389, "symmetry": "Au (∥ b)", "relative_intensity": 0, "raman_active": false, "kinetic_energy": "N 61%, C 31%", "motion": "stretches C–N antisymmetrically"}, {"frequency_cm-1": 1389, "symmetry": "Bg", "relative_intensity": null, "raman_active": true, "kinetic_energy": "C 49%, O 34%, H 16%", "motion": "stretches C–O symmetrically"}, {"frequency_cm-1": 1395, "symmetry": "Bu (⊥ b)", "relative_intensity": 24, "raman_active": false, "kinetic_energy": "C 48%, O 35%, H 17%", "motion": "stretches C–O symmetrically"}, {"frequency_cm-1": 1402, "symmetry": "Au (∥ b)", "relative_intensity": 14, "raman_active": false, "kinetic_energy": "C 51%, O 37%", "motion": "stretches C–O symmetrically"}, {"frequency_cm-1": 1406, "symmetry": "Ag", "relative_intensity": null, "raman_active": true, "kinetic_energy": "C 53%, O 39%", "motion": "stretches C–O symmetrically"}, {"frequency_cm-1": 1409, "symmetry": "Bu (⊥ b)", "relative_intensity": 0, "raman_active": false, "kinetic_energy": "N 39%, C 30%, H 30%", "motion": "stretches C–N antisymmetrically"}, {"frequency_cm-1": 1414, "symmetry": "Bg", "relative_intensity": null, "raman_active": true, "kinetic_energy": "N 39%, H 31%, C 29%", "motion": "stretches C–N antisymmetrically"}, {"frequency_cm-1": 1448, "symmetry": "Au (∥ b)", "relative_intensity": 0, "raman_active": false, "kinetic_energy": "C 38%, H 31%, N 31%", "motion": "stretches C–N"}, {"frequency_cm-1": 1450, "symmetry": "Ag", "relative_intensity": null, "raman_active": true, "kinetic_energy": "C 36%, H 32%, N 31%"}, {"frequency_cm-1": 1469, "symmetry": "Bu (⊥ b)", "relative_intensity": 6, "raman_active": false, "kinetic_energy": "H 76%, C 17%", "motion": "bends C₇H₇O₄N₂ groups"}, {"frequency_cm-1": 1470, "symmetry": "Bg", "relative_intensity": null, "raman_active": true, "kinetic_energy": "H 79%, C 15%", "motion": "bends C₇H₇O₄N₂ groups"}, {"frequency_cm-1": 1493, "symmetry": "Ag", "relative_intensity": null, "raman_active": true, "kinetic_energy": "H 69%, C 26%", "motion": "bends C₇H₇O₄N₂ groups"}, {"frequency_cm-1": 1495, "symmetry": "Au (∥ b)", "relative_intensity": 0, "raman_active": false, "kinetic_energy": "H 71%, C 24%", "motion": "bends C₇H₇O₄N₂ groups"}, {"frequency_cm-1": 1587, "symmetry": "Ag", "relative_intensity": null, "raman_active": true, "kinetic_energy": "C 54%, N 23%, H 20%"}, {"frequency_cm-1": 1587, "symmetry": "Au (∥ b)", "relative_intensity": 0, "raman_active": false, "kinetic_energy": "C 52%, N 27%, H 21%"}, {"frequency_cm-1": 1599, "symmetry": "Bu (⊥ b)", "relative_intensity": 0, "raman_active": false, "kinetic_energy": "C 48%, N 32%, H 19%", "motion": "stretches C–N antisymmetrically"}, {"frequency_cm-1": 1600, "symmetry": "Bg", "relative_intensity": null, "raman_active": true, "kinetic_energy": "C 46%, N 34%, H 20%", "motion": "stretches C–N antisymmetrically"}, {"frequency_cm-1": 1611, "symmetry": "Ag", "relative_intensity": null, "raman_active": true, "kinetic_energy": "C 69%, O 24%", "motion": "stretches C–O antisymmetrically"}, {"frequency_cm-1": 1629, "symmetry": "Bu (⊥ b)", "relative_intensity": 100, "raman_active": false, "kinetic_energy": "C 69%, O 26%", "motion": "stretches C–O antisymmetrically"}, {"frequency_cm-1": 1648, "symmetry": "Au (∥ b)", "relative_intensity": 1, "raman_active": false, "kinetic_energy": "C 70%, O 28%", "motion": "stretches C–O antisymmetrically"}, {"frequency_cm-1": 1675, "symmetry": "Bg", "relative_intensity": null, "raman_active": true, "kinetic_energy": "C 69%, O 29%", "motion": "stretches C–O antisymmetrically"}, {"frequency_cm-1": 3027, "symmetry": "Bg", "relative_intensity": null, "raman_active": true, "kinetic_energy": "H 94%", "motion": "stretches C–H symmetrically"}, {"frequency_cm-1": 3027, "symmetry": "Bu (⊥ b)", "relative_intensity": 10, "raman_active": false, "kinetic_energy": "H 94%", "motion": "stretches C–H symmetrically"}, {"frequency_cm-1": 3028, "symmetry": "Au (∥ b)", "relative_intensity": 0, "raman_active": false, "kinetic_energy": "H 94%", "motion": "stretches C–H"}, {"frequency_cm-1": 3028, "symmetry": "Ag", "relative_intensity": null, "raman_active": true, "kinetic_energy": "H 94%", "motion": "stretches C–H"}, {"frequency_cm-1": 3101, "symmetry": "Bu (⊥ b)", "relative_intensity": 3, "raman_active": false, "kinetic_energy": "H 91%", "motion": "stretches C–H antisymmetrically"}, {"frequency_cm-1": 3101, "symmetry": "Bg", "relative_intensity": null, "raman_active": true, "kinetic_energy": "H 91%", "motion": "stretches C–H antisymmetrically"}, {"frequency_cm-1": 3107, "symmetry": "Ag", "relative_intensity": null, "raman_active": true, "kinetic_energy": "H 91%", "motion": "stretches C–H antisymmetrically"}, {"frequency_cm-1": 3107, "symmetry": "Au (∥ b)", "relative_intensity": 0, "raman_active": false, "kinetic_energy": "H 91%", "motion": "stretches C–H antisymmetrically"}, {"frequency_cm-1": 3235, "symmetry": "Bu (⊥ b)", "relative_intensity": 3, "raman_active": false, "kinetic_energy": "H 91%", "motion": "stretches C–H"}, {"frequency_cm-1": 3235, "symmetry": "Bg", "relative_intensity": null, "raman_active": true, "kinetic_energy": "H 91%", "motion": "stretches C–H"}, {"frequency_cm-1": 3252, "symmetry": "Au (∥ b)", "relative_intensity": 7, "raman_active": false, "kinetic_energy": "H 90%", "motion": "stretches C–H"}, {"frequency_cm-1": 3252, "symmetry": "Ag", "relative_intensity": null, "raman_active": true, "kinetic_energy": "H 90%", "motion": "stretches C–H"}, {"frequency_cm-1": 3272, "symmetry": "Ag", "relative_intensity": null, "raman_active": true, "kinetic_energy": "H 90%", "motion": "stretches C–H"}, {"frequency_cm-1": 3273, "symmetry": "Au (∥ b)", "relative_intensity": 2, "raman_active": false, "kinetic_energy": "H 90%", "motion": "stretches C–H"}]}, "structure": {"cell": {"a": 7.548, "b": 16.246, "c": 7.995, "beta": 115.07}, "sites": [["Co", "4a", 0, 0, 0], ["C", "4e", 0, 0.3761, 0.25], ["C", "8f", 0.0098, 0.2468, 0.3387], ["C", "8f", 0.0475, 0.3576, 0.5707], ["C", "8f", 0.2256, 0.4146, 0.6538], ["O", "8f", 0.1779, 0.0741, 0.4377], ["O", "8f", 0.2444, 0.057, 0.1901], ["N", "8f", 0.0156, 0.328, 0.39], ["H", "4e", 0, 0.4424, 0.25], ["H", "8f", 0.0212, 0.1972, 0.4324], ["H", "8f", 0.0827, 0.3897, 0.9353], ["H", "8f", 0.073, 0.304, 0.6599], ["Cl", "4e", 0, 0.8983, 0.25]], "relaxed_in": "r²SCAN+rVV10", "starting_structure": "a measured one from the Crystallography Open Database"}, "ground_state": {"method": "r²SCAN+rVV10", "program": "dft", "energy_above_hull_meV_per_atom": 206, "magnetic_order": "ferromagnetic", "kind_of_order_is_decided_in_this_method": false}, "notes_on_the_results": {"notes": ["The Born charges, as means over directions and each element's atoms, are 2.30 for Co, 0.61 for C, −1.47 for O, −0.42 for N, 0.19 for H and −1.15 for Cl. A line's dipole needn't follow from the mean Born charges, since their principal values run from 1.96 to 2.86 for Co, from −0.35 to 3.20 for C, from −2.79 to −0.60 for O, from −0.76 to −0.18 for N and from −1.51 to −0.79 for Cl.", "The remaining notes are on the crystal's structure and ground state.", "The magnetic order is undecided, since the lowest states are too close to rank with confidence."]}, "run_times": {"this_property": ["r²SCAN+rVV10 finite-difference Γ-point phonons with their ground state (44 atoms, 40 k-points, spin-polarised): 43 min on 16 vCPUs (Intel Xeon).", "r²SCAN+rVV10 single point with Berry-phase polarisation, 67 runs (44 atoms, 4×4×4 k-mesh, spin-polarised): 33 s to 3.7 min each on 16 vCPUs, summing to 1.7 h.", "HSE06 single point (44 atoms, 20 k-points, spin-polarised): 2.2 min on 16 vCPUs (Intel Xeon).", "HSE06 DFPT permittivity and Born charges with their ground state (44 atoms, 20 k-points, further k-points of its own for the field's response, spin-polarised): 10 min on 32 vCPUs (Intel Xeon).", "Together these used 44 vCPU-hours."]}}